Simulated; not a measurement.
{"formula": "CrVSe3", "space_group": "P2_1/m", "property": "refractive index and optical absorption", "method": {"name": "r²SCAN by independent particles, moved to HSE06's gap, without excitons, local fields, phonons or spin–orbit coupling", "program": "dft", "known_error": "We have no test on magnets, and in our tests on 54 other crystals with direct gaps over 1.2 eV, it missed the refractive index measured below the gap by 3% on average."}, "notes": ["In a magnet one shift for all transitions is crude, and those within an ion's own shell, which colour many such crystals, are missing.", "HSE06 can open a false gap in a magnetic chalcogenide, pnictide or intermetallic compound of V, Cr, Fe, Co or Ni that is really a metal, or make a real gap far too wide: in one of our tests three times the measured one.", "The onsets share the error of HSE06's gap. In our tests on 44 magnetic insulators of 3d metals, HSE06 missed the measured gap, mostly an edge of absorption, by 0.7 eV on average, and was usually too wide.", "The remaining notes are on the crystal's structure and ground state.", "r²SCAN can choose the wrong magnetic order, or give one to a crystal that really has none."], "caution": "The crystal's structure or ground state is in some doubt; see the notes after the results.", "values": {"refractive_index_at_long_wavelengths": 3.57, "electronic_permittivity": 12.7, "refractive_index_at_589_nm": 3.68, "refractive_index_at_589_nm_by_polarisation": {"at 7° from c": 3.19, "along b": 4.05, "nearly perpendicular to the bc plane": 3.89}, "birefringence_at_long_wavelengths": 0.263, "birefringence_at_589_nm": 0.856, "abbe_number": null, "onset_of_direct_absorption_at_1_per_μm_eV": 1.03, "onset_above_band_gap_eV": 0.09, "onset_of_direct_absorption_at_10_per_μm_eV": 1.55, "direct_absorption_at_589_nm_per_μm": 37, "efficiency_of_an_ideal_solar_cell_0.5_μm_thick_by_direct_absorption_percent": 27.3}, "structure": {"cell": {"a": 6.422, "b": 3.653, "c": 8.931, "beta": 104.84}, "sites": [["Cr", "2e", 0.2342, 0.25, 0.4903], ["V", "2e", 0.3846, 0.25, 0.8588], ["Se", "2e", 0.5325, 0.25, 0.3399], ["Se", "2e", 0.7563, 0.25, 1.0027], ["Se", "2e", 0.9845, 0.25, 0.6647]], "relaxed_in": "r²SCAN", "starting_structure": "a calculated one from the Alexandria database"}, "ground_state": {"method": "r²SCAN", "program": "dft", "energy_above_hull_meV_per_atom": 17, "magnetic_order": "antiferromagnetic"}, "notes_on_the_results": {"notes": ["Every transition is moved up by 0.45 eV, which makes the least direct gap 1.02 eV, as in HSE06. The band gap in HSE06 is 0.94 eV, and without phonons nothing is absorbed between the two.", "The transition across r²SCAN's least direct gap is weak: its Kane energy 2|p|²/m is 0.19 eV, as a mean over polarisations. The first transition at that point whose mean Kane energy is 1 eV or more lies 1.69 eV higher.", "Some polarisation reaches 1 per μm at 1.02 eV, and at 1.11 eV all of them do, a spread of 0.09 eV. The first polarisation lies at 14° from c and the last along b, 90° apart.", "Up to 8 eV, the mean ε₂, smoothed by 0.1 eV, has peaks of 12 at 2.1 eV and 11 at 4.3 eV.", "Light of 589 nm lies above the direct gap, so the index there is the real part of a complex one, which we haven't tested and which can change fast with the wavelength. The mean index doesn't rise from 656 nm to 486, where it is 4.20 and 3.40, so it has no Abbe number.", "Sunlight (AM1.5G) offers 51.6 mA/cm² above the band gap of 0.94 eV, of which a film 500 nm thick on a mirror, with no reflection at its front, absorbs 45.9 by direct transitions. With only the radiative loss of a perfect absorber with that gap, a film's efficiency would be 27.3%.", "The remaining notes are on the crystal's structure and ground state.", "Without a U, the gap in r²SCAN of a compound with moments on an open d shell can be several times too narrow."]}, "run_times": {"this_property": ["HSE06 single point with band energies, 2 runs (20 atoms, 18 k-points, bands at 9 k-points, spin-polarised): 94 s to 2.0 min each on 16 vCPUs (AMD EPYC).", "PBEsol+U single point, 6 runs (20 atoms, 8 k-points, spin-polarised): 9 to 15 s each on 4 vCPUs (AMD EPYC), summing to 72 s.", "PBEsol+U search for the lowest filling of the orbitals (20 atoms, 8 k-points, spin-polarised, light settings): 61 s on 4 vCPUs (AMD EPYC).", "r²SCAN single point with independent-particle optics (20 atoms, 216 k-points, 268 bands, k·p interpolation between the k-points, spin-polarised): 3.5 min on 16 vCPUs (AMD EPYC).", "r²SCAN single point with independent-particle optics (20 atoms, 216 k-points, 1 k-point for the optics, 69 empty bands, spin-polarised): 2.7 min on 16 vCPUs (AMD EPYC).", "Together these used 2.8 vCPU-hours."]}}